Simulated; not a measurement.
{"material": "amorphous Ti₀.₈Al₀.₂O₁.₉ on GaAs", "family": "amorphous insulators on silicon, germanium and other cubic channels", "design": {"channel": "GaAs", "host": "Ti", "guest": "Al", "share": 0.2, "nitrogen": 0}, "what": "one periodic stack of amorphous Ti₀.₈Al₀.₂O₁.₉ and GaAs(001), with two interfaces", "formula": "Al10Ga48Ti40As40O107", "method": "A stack is periodic, with two abrupt interfaces on GaAs(001), and has no native oxide, interlayer, hydrogen or fixed charge. Both of the channel's faces end in Ga. The insulator has just enough extra anions to take the electrons of the faces' cut bonds. The insulator was melted and quenched between the faces by the learned potential PET-MAD, with every mass set to 25 u, under restraints that keep the channel whole, its back bonds free of anions, the anions apart and the film unpolarised. Then r²SCAN relaxed it for up to about eight steps at one k-point, with the channel's inner planes held, and lined up the two sides by the potentials at their atoms. The insulator's edges are medians over 6 cells of the glass alone, which PET-MAD quenched and r²SCAN relaxed. They are from PBE0 with 1/ε∞ of exact exchange, in one snapshot of PET-MAD's zero-point and 300 K vibrations. The channel's edges are HSE06's at r²SCAN's lattice, with the valence edge raised as spin–orbit coupling raises r²SCAN's. The code is our DFT code, but for the channel's lattice and spin–orbit shift and the glass's ε∞, which are VASP's.", "check_against_measurements": {"summary": "This method failed its check, against internal photoemission from one group on 12 channels and photoemission from seven groups on silicon. Between channels, a change in the insulator's conduction edge over the channel's valence edge was 0.68 eV off (root mean square), where 0.5 was allowed and predicting no change gives 0.70. A change of insulator was 0.69 eV off for electrons, against 0.64, and 0.87 for holes, against 0.92. Without silica, both were about twice as far off as predicting no change. Against internal photoemission, the conduction edges of insulators other than silica lay 0.5 eV too low on silicon, on average, and 0.5 eV too high on germanium. Barriers for holes were 0.7 eV too high on average, and Al₂O₃'s and HfO₂'s on silicon 0.9 to 2.3 eV too high. Nine of the alloy channels weren't compared, SiGe among them. The channel's gap, which the barrier for electrons subtracts, is unchecked, as are the density, the permittivity and the bonds.", "properties": {}}, "caveats": ["The potential feels no long-range field, and it sets where the ions near the interface end up, and so the interface's dipole. Melting eight pairs again in r²SCAN moved their mean barriers by up to 0.7 eV, and the standard errors leave that out.", "A stack has a gap if r²SCAN gives it over 0.3 eV at its one k-point. The others are averaged in, and the mean is unsound if they are the majority.", "By our own rule, a cell is partly crystallised if its cations' strongest Bragg peak is over half a perfect crystal's. Glassy ones have 0.15 to 0.4 of it, and some lie between.", "The hybrid's gaps of these glasses can miss those of real films by about 2 eV either way. Silica's is 9.9 eV against a measured 8.9 (Afanas'ev and Stesmans, 2000)."], "this_stack": {"electron_barrier_ev": 0.644, "hole_barrier_ev": 2.841, "r2scan_gap_at_one_k_point_ev": 1.274}, "mean_of_all_stacks": {"electron_barrier_ev": 0.835, "hole_barrier_ev": 2.652, "percent_with_a_gap": 100.0}, "partly_crystallised": false, "strongest_bragg_peak_of_the_cations": 0.177, "mean_atom_of_the_channel_faces": {"bonds_to_insulator_anions": 2.0, "bonds_to_insulator_cations": 0.312, "bonds_along_the_face": 0.0, "share_with_under_four_bonds": 0.0}, "largest_force_left_ev_angstrom": 0.125, "quench_ps": 13.8, "structure_from_learned_potential": {"lattice_angstrom": [[11.336, 0.0, 0.0], [0.0, 11.336, 0.0], [0.0, 0.0, 32.919]], "sites_fractional": [["Ga", 0.009, 0.0285, 0.4269], ["Ga", 0.2299, 0.2373, 0.4289], ["Ga", 0.0408, 0.5181, 0.4405], ["Ga", 0.2374, 0.7432, 0.4288], ["Ga", 0.5063, 0.0422, 0.4385], ["Ga", 0.7253, 0.2292, 0.4264], ["Ga", 0.498, 0.5257, 0.4288], ["Ga", 0.7319, 0.7428, 0.4333], ["As", 0.1175, 0.3775, 0.3885], ["As", 0.3688, 0.1223, 0.3883], ["As", 0.1147, 0.8754, 0.3882], ["As", 0.3662, 0.629, 0.3848], ["As", 0.6147, 0.3788, 0.3889], ["As", 0.8682, 0.1265, 0.3837], ["As", 0.6147, 0.8825, 0.3931], ["As", 0.8799, 0.6217, 0.3952], ["Ga", 0.9972, 0.2525, 0.3439], ["Ga", 0.2481, 0.9951, 0.3453], ["Ga", 0.9924, 0.7462, 0.3463], ["Ga", 0.2461, 0.4949, 0.3443], ["Ga", 0.4949, 0.2494, 0.3454], ["Ga", 0.7444, 0.9921, 0.3453], ["Ga", 0.5022, 0.7546, 0.3458], ["Ga", 0.7519, 0.5001, 0.3476], ["As", 0.125, 0.125, 0.3013], ["As", 0.375, 0.375, 0.3013], ["As", 0.125, 0.625, 0.3013], ["As", 0.375, 0.875, 0.3013], ["As", 0.625, 0.125, 0.3013], ["As", 0.875, 0.375, 0.3013], ["As", 0.625, 0.625, 0.3013], ["As", 0.875, 0.875, 0.3013], ["Ga", 0.0, 0.0, 0.2583], ["Ga", 0.25, 0.25, 0.2583], ["Ga", 0.0, 0.5, 0.2583], ["Ga", 0.25, 0.75, 0.2583], ["Ga", 0.5, 0.0, 0.2583], ["Ga", 0.75, 0.25, 0.2583], ["Ga", 0.5, 0.5, 0.2583], ["Ga", 0.75, 0.75, 0.2583], ["As", 0.125, 0.375, 0.2152], ["As", 0.375, 0.125, 0.2152], ["As", 0.125, 0.875, 0.2152], ["As", 0.375, 0.625, 0.2152], ["As", 0.625, 0.375, 0.2152], ["As", 0.875, 0.125, 0.2152], ["As", 0.625, 0.875, 0.2152], ["As", 0.875, 0.625, 0.2152], ["Ga", 0.0, 0.25, 0.1722], ["Ga", 0.25, 0.0, 0.1722], ["Ga", 0.0, 0.75, 0.1722], ["Ga", 0.25, 0.5, 0.1722], ["Ga", 0.5, 0.25, 0.1722], ["Ga", 0.75, 0.0, 0.1722], ["Ga", 0.5, 0.75, 0.1722], ["Ga", 0.75, 0.5, 0.1722], ["As", 0.125, 0.125, 0.1291], ["As", 0.375, 0.375, 0.1291], ["As", 0.125, 0.625, 0.1291], ["As", 0.375, 0.875, 0.1291], ["As", 0.625, 0.125, 0.1291], ["As", 0.875, 0.375, 0.1291], ["As", 0.625, 0.625, 0.1291], ["As", 0.875, 0.875, 0.1291], ["Ga", 0.0021, 0.0038, 0.0868], ["Ga", 0.2441, 0.251, 0.084], ["Ga", 0.0005, 0.5027, 0.0827], ["Ga", 0.2446, 0.7527, 0.0861], ["Ga", 0.5028, 0.998, 0.0861], ["Ga", 0.7459, 0.2539, 0.0875], ["Ga", 0.4986, 0.5009, 0.0864], ["Ga", 0.7529, 0.7456, 0.0855], ["As", 0.1148, 0.3704, 0.0381], ["As", 0.377, 0.1206, 0.0431], ["As", 0.1276, 0.8861, 0.0422], ["As", 0.3653, 0.6192, 0.0455], ["As", 0.6218, 0.3747, 0.0425], ["As", 0.8703, 0.129, 0.0475], ["As", 0.6245, 0.866, 0.0436], ["As", 0.8737, 0.6341, 0.0364], ["Ga", 0.957, 0.262, 0.9975], ["Ga", 0.2816, 0.9794, 0.9979], ["Ga", 0.9805, 0.7972, 0.9976], ["Ga", 0.2649, 0.4789, 0.9995], ["Ga", 0.4896, 0.2532, 0.0007], ["Ga", 0.7526, 0.9987, 0.0065], ["Ga", 0.4823, 0.7479, 0.0045], ["Ga", 0.7519, 0.4851, 0.9983], ["Al", 0.3503, 0.4033, 0.504], ["O", 0.8662, 0.4246, 0.6892], ["Ti", 0.8554, 0.2074, 0.5825], ["Ti", 0.856, 0.4624, 0.9206], ["O", 0.4785, 0.1273, 0.821], ["Al", 0.9283, 0.0168, 0.9354], ["O", 0.3283, 0.8545, 0.4546], ["O", 0.6689, 0.3987, 0.5154], ["O", 0.2264, 0.2879, 0.656], ["Ti", 0.9711, 0.9364, 0.6562], ["Ti", 0.3217, 0.8962, 0.5074], ["Ti", 0.6173, 0.5575, 0.5039], ["Ti", 0.4617, 0.9852, 0.7963], ["O", 0.0374, 0.9489, 0.9074], ["Al", 0.1092, 0.6067, 0.9352], ["O", 0.7493, 0.7693, 0.8482], ["O", 0.9527, 0.6738, 0.8059], ["O", 0.1978, 0.5991, 0.8093], ["O", 0.8086, 0.8235, 0.7593], ["Ti", 0.8441, 0.6941, 0.5207], ["O", 0.7796, 0.5035, 0.79], ["O", 0.4419, 0.0797, 0.7422], ["O", 0.0737, 0.4277, 0.5875], ["O", 0.5167, 0.6925, 0.9528], ["Ti", 0.0797, 0.0973, 0.5097], ["Al", 0.8085, 0.1626, 0.775], ["O", 0.844, 0.2875, 0.7452], ["O", 0.8684, 0.0986, 0.6978], ["Al", 0.8699, 0.1932, 0.8743], ["O", 0.6209, 0.8881, 0.6898], ["O", 0.8424, 0.334, 0.8928], ["O", 0.8216, 0.6503, 0.579], ["O", 0.241, 0.4281, 0.7318], ["O", 0.2186, 0.4735, 0.5242], ["O", 0.263, 0.2502, 0.8861], ["O", 0.5846, 0.3635, 0.8058], ["O", 0.1204, 0.2341, 0.5306], ["O", 0.9784, 0.8898, 0.7098], ["O", 0.4771, 0.214, 0.9442], ["Al", 0.6916, 0.8084, 0.6534], ["O", 0.8484, 0.3674, 0.976], ["Ti", 0.841, 0.9524, 0.5186], ["O", 0.0338, 0.1979, 0.8793], ["Ti", 0.9602, 0.7476, 0.7513], ["O", 0.6974, 0.2349, 0.5703], ["O", 0.4404, 0.5397, 0.781], ["Ti", 0.804, 0.6219, 0.8331], ["Ti", 0.2907, 0.4951, 0.7817], ["O", 0.6536, 0.1604, 0.7651], ["Ti", 0.839, 0.3951, 0.5016], ["Ti", 0.1511, 0.164, 0.9289], ["Ti", 0.1433, 0.2919, 0.8497], ["O", 0.1539, 0.6277, 0.4581], ["Ti", 0.8266, 0.5731, 0.6726], ["O", 0.7901, 0.1882, 0.8274], ["O", 0.193, 0.9928, 0.5203], ["O", 0.4374, 0.4961, 0.6613], ["O", 0.459, 0.3209, 0.7071], ["O", 0.5313, 0.0948, 0.6731], ["O", 0.4439, 0.0271, 0.4913], ["O", 0.9527, 0.0051, 0.4798], ["O", 0.46, 0.4539, 0.9081], ["O", 0.6702, 0.2699, 0.684], ["O", 0.1178, 0.1333, 0.4532], ["O", 0.0014, 0.1477, 0.9583], ["Ti", 0.5704, 0.4248, 0.6718], ["Al", 0.9153, 0.764, 0.6025], ["Ti", 0.8353, 0.2398, 0.6788], ["O", 0.6455, 0.5733, 0.8588], ["Ti", 0.6004, 0.5021, 0.7774], ["Ti", 0.0687, 0.5936, 0.8415], ["O", 0.3425, 0.8754, 0.706], ["O", 0.0859, 0.22, 0.8014], ["O", 0.9439, 0.6269, 0.6396], ["O", 0.726, 0.7001, 0.6919], ["Al", 0.0819, 0.3825, 0.5359], ["O", 0.0242, 0.4322, 0.7694], ["O", 0.2276, 0.0415, 0.9505], ["O", 0.263, 0.7466, 0.5199], ["O", 0.0837, 0.7513, 0.9566], ["Ti", 0.533, 0.0046, 0.5394], ["O", 0.5354, 0.962, 0.9161], ["Ti", 0.5957, 0.7483, 0.8382], ["O", 0.1612, 0.0188, 0.7453], ["O", 0.214, 0.2809, 0.9567], ["O", 0.4925, 0.7152, 0.8821], ["O", 0.3892, 0.8653, 0.9795], ["O", 0.8303, 0.2952, 0.4621], ["O", 0.1198, 0.7688, 0.7545], ["Ti", 0.1587, 0.6344, 0.5225], ["Ti", 0.61, 0.1696, 0.6254], ["O", 0.5559, 0.516, 0.5664], ["O", 0.8088, 0.0805, 0.9076], ["O", 0.9214, 0.0574, 0.7731], ["O", 0.6328, 0.128, 0.4527], ["O", 0.3208, 0.9089, 0.7952], ["O", 0.6891, 0.9813, 0.5283], ["Ti", 0.295, 0.4159, 0.6773], ["O", 0.9895, 0.5172, 0.9423], ["O", 0.1982, 0.5267, 0.6571], ["Ti", 0.8779, 0.4449, 0.749], ["Al", 0.0915, 0.2145, 0.6601], ["O", 0.252, 0.3559, 0.8046], ["O", 0.7063, 0.5268, 0.9426], ["O", 0.4438, 0.8802, 0.5472], ["Ti", 0.478, 0.9577, 0.7061], ["O", 0.6306, 0.4817, 0.7244], ["Ti", 0.658, 0.6265, 0.5896], ["O", 0.0052, 0.4403, 0.4902], ["O", 0.9029, 0.3336, 0.5492], ["O", 0.824, 0.8604, 0.6344], ["Ti", 0.2349, 0.8827, 0.7493], ["Ti", 0.5628, 0.5744, 0.9094], ["O", 0.7715, 0.1415, 0.6309], ["Ti", 0.0896, 0.5535, 0.6173], ["O", 0.9966, 0.6693, 0.5151], ["O", 0.8036, 0.8094, 0.481], ["O", 0.2378, 0.5424, 0.9505], ["O", 0.0731, 0.0601, 0.6599], ["O", 0.8923, 0.5658, 0.8721], ["O", 0.6183, 0.2043, 0.8807], ["O", 0.6037, 0.7485, 0.6159], ["O", 0.7953, 0.5575, 0.4925], ["O", 0.8772, 0.9202, 0.9757], ["O", 0.9179, 0.0884, 0.5509], ["Ti", 0.4357, 0.8319, 0.9221], ["Ti", 0.6113, 0.2171, 0.825], ["O", 0.0908, 0.4414, 0.8587], ["O", 0.6163, 0.6302, 0.4507], ["Ti", 0.5705, 0.3523, 0.5616], ["O", 0.6644, 0.1005, 0.9752], ["O", 0.1318, 0.6534, 0.5788], ["O", 0.6938, 0.523, 0.6401], ["O", 0.4358, 0.3196, 0.5392], ["O", 0.0402, 0.8385, 0.6234], ["O", 0.6533, 0.6867, 0.5335], ["O", 0.6251, 0.6806, 0.7836], ["O", 0.0671, 0.2264, 0.7153], ["O", 0.9533, 0.2566, 0.6356], ["O", 0.2878, 0.8436, 0.9056], ["Ti", 0.3674, 0.3275, 0.9295], ["Al", 0.1331, 0.8322, 0.9111], ["Ti", 0.1264, 0.3108, 0.7603], ["O", 0.3143, 0.322, 0.4628], ["O", 0.9126, 0.6134, 0.7258], ["Ti", 0.6231, 0.0964, 0.9216], ["O", 0.5294, 0.0833, 0.5887], ["O", 0.46, 0.5066, 0.4846], ["O", 0.5445, 0.8962, 0.8329], ["O", 0.3934, 0.3841, 0.9845], ["Ti", 0.5478, 0.1964, 0.7192], ["O", 0.8915, 0.8435, 0.5539], ["Ti", 0.6712, 0.787, 0.7399], ["O", 0.5458, 0.8923, 0.7556], ["O", 0.111, 0.685, 0.8857], ["O", 0.55, 0.3227, 0.6204], ["Ti", 0.0099, 0.055, 0.7296]]}, "structure_after_r2scan": {"lattice_angstrom": [[11.336, 0.0, 0.0], [0.0, 11.336, 0.0], [0.0, 0.0, 32.919]], "sites_fractional": [["Ga", 0.0108, 0.0242, 0.4267], ["Ga", 0.2437, 0.2419, 0.4251], ["Ga", 0.0413, 0.5171, 0.4401], ["Ga", 0.2458, 0.7368, 0.427], ["Ga", 0.5185, 0.0364, 0.4384], ["Ga", 0.7305, 0.2298, 0.4267], ["Ga", 0.5024, 0.5244, 0.4283], ["Ga", 0.7356, 0.7418, 0.4318], ["As", 0.1193, 0.3772, 0.3881], ["As", 0.3789, 0.1194, 0.388], ["As", 0.1188, 0.8722, 0.389], ["As", 0.372, 0.6249, 0.383], ["As", 0.6186, 0.3779, 0.3892], ["As", 0.8713, 0.125, 0.3841], ["As", 0.6179, 0.8807, 0.3924], ["As", 0.8832, 0.6208, 0.3947], ["Ga", 0.9987, 0.2521, 0.3438], ["Ga", 0.2498, 0.9962, 0.3456], ["Ga", 0.9945, 0.7461, 0.346], ["Ga", 0.2461, 0.4946, 0.3436], ["Ga", 0.4984, 0.2502, 0.345], ["Ga", 0.7456, 0.9928, 0.3449], ["Ga", 0.5036, 0.7551, 0.3449], ["Ga", 0.7535, 0.5002, 0.3474], ["As", 0.125, 0.125, 0.3013], ["As", 0.375, 0.375, 0.3013], ["As", 0.125, 0.625, 0.3013], ["As", 0.375, 0.875, 0.3013], ["As", 0.625, 0.125, 0.3013], ["As", 0.875, 0.375, 0.3013], ["As", 0.625, 0.625, 0.3013], ["As", 0.875, 0.875, 0.3013], ["Ga", 0.0, 0.0, 0.2583], ["Ga", 0.25, 0.25, 0.2583], ["Ga", 0.0, 0.5, 0.2583], ["Ga", 0.25, 0.75, 0.2583], ["Ga", 0.5, 0.0, 0.2583], ["Ga", 0.75, 0.25, 0.2583], ["Ga", 0.5, 0.5, 0.2583], ["Ga", 0.75, 0.75, 0.2583], ["As", 0.125, 0.375, 0.2152], ["As", 0.375, 0.125, 0.2152], ["As", 0.125, 0.875, 0.2152], ["As", 0.375, 0.625, 0.2152], ["As", 0.625, 0.375, 0.2152], ["As", 0.875, 0.125, 0.2152], ["As", 0.625, 0.875, 0.2152], ["As", 0.875, 0.625, 0.2152], ["Ga", 0.0, 0.25, 0.1722], ["Ga", 0.25, 0.0, 0.1722], ["Ga", 0.0, 0.75, 0.1722], ["Ga", 0.25, 0.5, 0.1722], ["Ga", 0.5, 0.25, 0.1722], ["Ga", 0.75, 0.0, 0.1722], ["Ga", 0.5, 0.75, 0.1722], ["Ga", 0.75, 0.5, 0.1722], ["As", 0.125, 0.125, 0.1291], ["As", 0.375, 0.375, 0.1291], ["As", 0.125, 0.625, 0.1291], ["As", 0.375, 0.875, 0.1291], ["As", 0.625, 0.125, 0.1291], ["As", 0.875, 0.375, 0.1291], ["As", 0.625, 0.625, 0.1291], ["As", 0.875, 0.875, 0.1291], ["Ga", 0.0034, 0.0028, 0.0866], ["Ga", 0.2453, 0.2502, 0.0839], ["Ga", 0.001, 0.5022, 0.0827], ["Ga", 0.2459, 0.7519, 0.0859], ["Ga", 0.5031, 0.998, 0.0859], ["Ga", 0.7476, 0.2528, 0.0872], ["Ga", 0.4992, 0.5004, 0.0861], ["Ga", 0.754, 0.7451, 0.0852], ["As", 0.1161, 0.3696, 0.0378], ["As", 0.3794, 0.122, 0.0421], ["As", 0.1313, 0.8869, 0.0416], ["As", 0.3666, 0.6191, 0.0445], ["As", 0.6254, 0.3754, 0.0419], ["As", 0.8729, 0.1286, 0.0467], ["As", 0.6267, 0.8673, 0.043], ["As", 0.8771, 0.6344, 0.0357], ["Ga", 0.961, 0.2606, 0.9967], ["Ga", 0.2857, 0.9799, 0.9969], ["Ga", 0.9855, 0.797, 0.9968], ["Ga", 0.2672, 0.4767, 0.9991], ["Ga", 0.4958, 0.2531, 1.0], ["Ga", 0.7565, 0.9977, 0.0055], ["Ga", 0.4855, 0.7487, 0.0042], ["Ga", 0.7572, 0.4851, 0.9975], ["Al", 0.3548, 0.4046, 0.5038], ["O", 0.8716, 0.4241, 0.6923], ["Ti", 0.8608, 0.211, 0.5872], ["Ti", 0.8632, 0.4583, 0.9206], ["O", 0.4876, 0.1342, 0.8187], ["Al", 0.9344, 0.0157, 0.9346], ["O", 0.3453, 0.8321, 0.456], ["O", 0.6743, 0.3936, 0.5149], ["O", 0.2302, 0.2858, 0.6569], ["Ti", 0.9895, 0.9177, 0.653], ["Ti", 0.3367, 0.8779, 0.5079], ["Ti", 0.6253, 0.5544, 0.5028], ["Ti", 0.4736, 0.994, 0.7939], ["O", 0.0417, 0.9437, 0.9073], ["Al", 0.1162, 0.6032, 0.9349], ["O", 0.7599, 0.7735, 0.8468], ["O", 0.9645, 0.6728, 0.8061], ["O", 0.2061, 0.6008, 0.8086], ["O", 0.8183, 0.8219, 0.7591], ["Ti", 0.8511, 0.698, 0.5157], ["O", 0.786, 0.5152, 0.7892], ["O", 0.4468, 0.0806, 0.7395], ["O", 0.0921, 0.4081, 0.5886], ["O", 0.5229, 0.695, 0.9521], ["Ti", 0.1119, 0.0932, 0.502], ["Al", 0.8189, 0.1512, 0.77], ["O", 0.8476, 0.2963, 0.7507], ["O", 0.8536, 0.1119, 0.7101], ["Al", 0.8762, 0.1907, 0.8721], ["O", 0.6344, 0.8877, 0.6861], ["O", 0.8512, 0.3333, 0.8903], ["O", 0.8378, 0.6429, 0.575], ["O", 0.2455, 0.431, 0.73], ["O", 0.2214, 0.4711, 0.5247], ["O", 0.2714, 0.2556, 0.8863], ["O", 0.6002, 0.3645, 0.8025], ["O", 0.1285, 0.2275, 0.5274], ["O", 0.9816, 0.888, 0.7081], ["O", 0.4849, 0.2196, 0.9428], ["Al", 0.7138, 0.809, 0.6512], ["O", 0.8506, 0.3651, 0.9748], ["Ti", 0.8569, 0.9596, 0.524], ["O", 0.0419, 0.1975, 0.8781], ["Ti", 0.9713, 0.7462, 0.7531], ["O", 0.7057, 0.2408, 0.5735], ["O", 0.4469, 0.5381, 0.7813], ["Ti", 0.8094, 0.6218, 0.8353], ["Ti", 0.2967, 0.4968, 0.7805], ["O", 0.6597, 0.1545, 0.7637], ["Ti", 0.8442, 0.3923, 0.5022], ["Ti", 0.1579, 0.167, 0.9288], ["Ti", 0.1526, 0.2911, 0.8494], ["O", 0.1686, 0.6156, 0.456], ["Ti", 0.8355, 0.5709, 0.6732], ["O", 0.7997, 0.1799, 0.8243], ["O", 0.2181, 0.9865, 0.5174], ["O", 0.4438, 0.4978, 0.6609], ["O", 0.4618, 0.3219, 0.7062], ["O", 0.5421, 0.098, 0.6725], ["O", 0.4597, 0.0116, 0.4915], ["O", 0.9681, 0.0133, 0.4834], ["O", 0.4694, 0.4609, 0.9083], ["O", 0.6759, 0.2791, 0.6862], ["O", 0.1357, 0.1263, 0.4473], ["O", 0.0074, 0.1475, 0.9572], ["Ti", 0.578, 0.4289, 0.6714], ["Al", 0.955, 0.7407, 0.5965], ["Ti", 0.8371, 0.2459, 0.6828], ["O", 0.6556, 0.5765, 0.8572], ["Ti", 0.6079, 0.5071, 0.7768], ["Ti", 0.0778, 0.5928, 0.8413], ["O", 0.3564, 0.8737, 0.7044], ["O", 0.1001, 0.2163, 0.8008], ["O", 0.9543, 0.6103, 0.639], ["O", 0.7414, 0.7022, 0.6907], ["Al", 0.086, 0.3739, 0.5356], ["O", 0.0364, 0.4328, 0.7712], ["O", 0.2334, 0.0426, 0.9492], ["O", 0.2557, 0.7384, 0.5227], ["O", 0.092, 0.7475, 0.9567], ["Ti", 0.5441, 0.9912, 0.5398], ["O", 0.5408, 0.9658, 0.9145], ["Ti", 0.6055, 0.7565, 0.8368], ["O", 0.1716, 0.0203, 0.7399], ["O", 0.2216, 0.2819, 0.9572], ["O", 0.5056, 0.7221, 0.8811], ["O", 0.3949, 0.8667, 0.9786], ["O", 0.8392, 0.2964, 0.4616], ["O", 0.131, 0.7739, 0.7532], ["Ti", 0.1519, 0.6272, 0.517], ["Ti", 0.6157, 0.1696, 0.6246], ["O", 0.5683, 0.5162, 0.5662], ["O", 0.8166, 0.0809, 0.9064], ["O", 0.9405, 0.0502, 0.7746], ["O", 0.6409, 0.1267, 0.4535], ["O", 0.3327, 0.9164, 0.7928], ["O", 0.7001, 0.9672, 0.5307], ["Ti", 0.3029, 0.4148, 0.6767], ["O", 0.9967, 0.5134, 0.9426], ["O", 0.2115, 0.5279, 0.6531], ["Ti", 0.889, 0.4485, 0.7515], ["Al", 0.0937, 0.2146, 0.6613], ["O", 0.2603, 0.3577, 0.8034], ["O", 0.7135, 0.5285, 0.9414], ["O", 0.4551, 0.8658, 0.5483], ["Ti", 0.4916, 0.9571, 0.704], ["O", 0.6315, 0.4913, 0.7231], ["Ti", 0.6769, 0.6273, 0.587], ["O", 0.0116, 0.4425, 0.4915], ["O", 0.9144, 0.328, 0.5493], ["O", 0.851, 0.8453, 0.6309], ["Ti", 0.2476, 0.8863, 0.7473], ["Ti", 0.5714, 0.5801, 0.9097], ["O", 0.7765, 0.1443, 0.6354], ["Ti", 0.0954, 0.5388, 0.6155], ["O", 0.0002, 0.6768, 0.5017], ["O", 0.807, 0.8114, 0.4784], ["O", 0.245, 0.5346, 0.9485], ["O", 0.0615, 0.0617, 0.6598], ["O", 0.9021, 0.5658, 0.8729], ["O", 0.6294, 0.2067, 0.8786], ["O", 0.6264, 0.7501, 0.6134], ["O", 0.8004, 0.5534, 0.4912], ["O", 0.8819, 0.9199, 0.975], ["O", 0.9056, 0.0796, 0.5605], ["Ti", 0.4421, 0.8345, 0.9215], ["Ti", 0.6266, 0.2184, 0.8231], ["O", 0.0981, 0.4399, 0.8579], ["O", 0.6214, 0.6284, 0.4498], ["Ti", 0.5749, 0.3544, 0.5622], ["O", 0.6695, 0.1008, 0.9738], ["O", 0.0833, 0.6451, 0.5738], ["O", 0.7056, 0.5214, 0.6398], ["O", 0.4391, 0.3233, 0.54], ["O", 0.0709, 0.822, 0.6237], ["O", 0.663, 0.6857, 0.5316], ["O", 0.6262, 0.6883, 0.7817], ["O", 0.0675, 0.2256, 0.7155], ["O", 0.9559, 0.2624, 0.6386], ["O", 0.2944, 0.8424, 0.9048], ["Ti", 0.3734, 0.3342, 0.9302], ["Al", 0.1397, 0.8297, 0.9114], ["Ti", 0.1345, 0.3094, 0.7601], ["O", 0.3184, 0.3211, 0.4631], ["O", 0.9273, 0.6147, 0.7257], ["Ti", 0.6284, 0.0997, 0.9205], ["O", 0.5404, 0.0815, 0.5872], ["O", 0.4658, 0.5059, 0.4843], ["O", 0.5589, 0.9043, 0.8299], ["O", 0.3997, 0.3856, 0.9848], ["Ti", 0.5525, 0.1987, 0.7193], ["O", 0.9142, 0.836, 0.5514], ["Ti", 0.6817, 0.7888, 0.7385], ["O", 0.5619, 0.9005, 0.7528], ["O", 0.12, 0.6824, 0.8858], ["O", 0.5531, 0.3218, 0.6212], ["Ti", 0.0151, 0.0485, 0.7284]]}, "definitions": "The barrier for holes is the channel's valence edge less the insulator's, and that for electrons is the insulator's conduction edge less the channel's. By our own rule, the glass's valence edge passes over one filled level for every 20 anions, which in oxides usually puts it 0.2 to 0.7 eV under the highest, and with nitrogen can put it further. Its conduction edge passes over up to as many empty levels that are spread over fewer than ten atoms.", "run_times": ["r²SCAN and HSE06 on the channel's crystal in our DFT code (8 atoms): 46 s on 16 vCPUs (Intel Xeon).", "melt, quench and vibrations of the glass with PET-MAD, 6 runs (116 atoms): 2,775 to 2,867 s each on 4 vCPUs (AMD EPYC).", "r²SCAN relaxation of the glass in our DFT code, 6 runs (116 atoms): 217 to 786 s each on 16 vCPUs (AMD EPYC, Intel Xeon).", "levels of the glass in our DFT code, once with HSE06 and twice with dielectric-dependent PBE0, 6 runs (116 atoms): 371 to 501 s each on 16 vCPUs (AMD EPYC, Intel Xeon).", "melt and quench of the insulator on the channel with PET-MAD, 10 runs (245 atoms): 819 to 1,539 s each on 16 vCPUs (AMD EPYC, Intel Xeon).", "r²SCAN relaxation of the stack in our DFT code, 10 runs (245 atoms): 288 to 1,048 s each on 16 vCPUs (AMD EPYC, Intel Xeon)."]}